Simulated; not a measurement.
{"formula": "BaAg2Sn2", "space_group": "I4/mmm", "property": "dilute substitutional solute", "of": {"solute": "Al"}, "method": {"name": "r²SCAN supercell, relaxed in a fixed cell and corrected for its strain", "program": "dft", "known_error": "In pure non-magnetic metals, plain r²SCAN missed 22 measured heats of solution by 0.13 eV on average and up to 0.5, 32 changes of volume by 0.6 Å³ and up to 3.8, with transition metals' the worst, and 18 bindings with a vacancy by 0.07 eV and up to 0.2, and all three heats at saturation were 0.3 to 0.7 eV too high; no compound was checked."}, "notes": ["One atom of Al took the place of one of Ag or Sn or Ba in a supercell of 50 atoms that repeats every 10.8 Å, and the atoms were relaxed in the fixed cell. Each of three unlike sites was calculated.", "The values leave out spin–orbit coupling."], "caution": "Some of these results are doubtful; see the notes after them.", "values": {"replaces": "Ag", "heat_of_solution_from_its_element_eV": -0.07, "chemical_potential_of_the_replaced_atom_for_that_heat_from_its_element_eV": -0.04, "heat_of_solution_at_saturation_eV": 0.1, "change_of_volume_Å3_per_solute_atom": 0.3}, "structure": {"cell": {"a": 4.85, "c": 11.504}, "sites": [["Ba", "2a", 0, 0, 0], ["Ag", "4d", 0, 0.5, 0.25], ["Sn", "4e", 0, 0, 0.3746]], "relaxed_in": "r²SCAN", "starting_structure": "a measured one from the Crystallography Open Database"}, "ground_state": {"method": "r²SCAN", "program": "dft", "energy_above_hull_meV_per_atom": 0, "magnetic_order": "none"}, "notes_on_the_results": {"notes": ["Its heat of solution on Ag is −0.07 eV, counted from fcc Al (space group Fm-3m), so dissolving it gives off heat. That is for the growth of the host that favours the solute most, with a chemical potential, counted from the element at 0 K, of −0.04 eV for Ag, in equilibrium with solid BaSn₂ from the Materials Project. The heat would be 0.07 eV on Sn and 2.29 eV on Ba, in the growth that favours each. So those differences needn't be site preferences. The Al prefers the site of Ag to that of Sn by 0.39 eV where the host is grown poorest in Ag or Ba, and the site of Ag to that of Sn by 0.10 eV where it is poorest in Sn. At saturation the heat on Ag is 0.10 eV, with chemical potentials, counted from the elements at 0 K, of −0.17 eV for Al and −0.04 eV for Ag, in equilibrium with solid Ag₄Al (structure by analogy) and solid BaSn₂ from the Materials Project. That heat depends on how stable solid Ag₄Al really is, for which only a predicted structure was used. The higher the heat at saturation, the less dissolves.", "With the Al on Ag, relaxing moves the nearest atoms: 4 Sn by 0.01 Å inwards on average. The Al stays on the site, and as nearest neighbours has 4 Sn at 2.81 Å. By the cell's stress and the host's bulk modulus, each atom of Al would swell the crystal by 0.3 Å³, or 1% of a mean atom's volume. This state has no moments, and no run started with one on the solute.", "On Sn the Al would change the volume by −8.9 Å³, and has 4 Ag at 2.63 Å and 1 Sn at 2.73 Å. On Ba it would change the volume by −5.4 Å³, ends 1.38 Å off the site, and has 2 Ag at 2.75 to 2.79 Å and 3 Sn at 2.83 to 2.91 Å.", "No site between the atoms was calculated. Each cell was relaxed again after the Al had been pushed 0.3 Å off its place, so that no symmetry could hold it. That lowered the cell's energy by 0.24 eV for the lone Al on Ba, and the results above are for that form. A lower form may still have been missed. Zero-point motion and the entropy of vibrations are left out.", "The remaining notes are on the crystal's structure and ground state.", "Learned potentials relaxed some other structures of this formula and put them higher, and DFT didn't calculate them, so one may still be lower."]}, "run_times": {"this_property": ["Choice of a supercell: 2 s on 16 vCPUs (AMD EPYC).", "r²SCAN single point, 12 runs: from 26 s (5 atoms, 1,200 k-points) to 5.2 min (50 atoms, 120 k-points) on 16 vCPUs (AMD EPYC), summing to 26 min.", "r²SCAN relaxation in a fixed cell, 10 runs (50 atoms, 12 k-points): from 37 s (4 steps) to 1.9 min (9 steps) on 16 vCPUs (AMD EPYC), summing to 10 min.", "Together these used 9.6 vCPU-hours.", "Its runs, timed or not, include those on the perfect crystal, but not any shared ones behind its elements' energies and its competing phases."]}}